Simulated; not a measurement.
{"formula": "RbHIBr", "space_group": "Pm", "property": "effective masses", "method": {"name": "r²SCAN+rVV10 without spin–orbit coupling or phonons, as the bare bands' conductivity masses, averaged over each edge's carriers at 300 K", "program": "The DFT code and BoltzTraP2 26.3.1", "known_error": "In our tests against HSE06 with spin–orbit coupling, r²SCAN's mean masses were 8% off for the electrons of 12 semiconductors and 13% off for the holes of nine, which were mostly too light."}, "notes": ["A carrier's mass is the harmonic mean over directions.", "The distance to the next band is the least at one k-point, among the states within 0.1 eV of the edge.", "Spin–orbit coupling on its heavy atoms can change the masses markedly.", "Coordinates of k are in the reciprocal axes of the conventional cell.", "The remaining notes are on the crystal's structure and ground state.", "The gap of a halide in r²SCAN+rVV10 is typically 25 to 35% too narrow, by our tests.", "With spin–orbit coupling a gap in r²SCAN+rVV10 is usually too narrow, so it needn't be nearer the real one than the gap without."], "caution": "Some of these results are doubtful; see the notes after them.", "structure": {"cell": {"a": 5.882, "b": 4.611, "c": 5.454, "beta": 98.37}, "sites": [["Rb", "1a", 0, 0, 0], ["H", "1b", 0.2535, 0.5, 0.6907], ["I", "1b", 0.5024, 0.5, 0.9848], ["Br", "1b", 0.0151, 0.5, 0.4977]], "relaxed_in": "r²SCAN+rVV10", "starting_structure": "a calculated one from the Alexandria database"}, "values": {"electron_mass_mₑ": 0.39, "electron_masses_by_direction_mₑ": {"at 2° from [101]": 0.19, "along b": 0.68, "at 2° from [10−1]": 0.98}, "electron_density_of_states_mass_mₑ": 0.46, "effective_density_of_conduction_states_at_300_K_per_cm3": 7.8e+18, "conduction_bottom_at": "Γ", "distance_to_the_next_conduction_band_eV": 0.46, "hole_mass_mₑ": 1.0, "hole_masses_by_direction_mₑ": {"at 3° from [101]": 0.53, "along b": 1.1, "at 7° from [10−1]": 11}, "hole_density_of_states_mass_mₑ": 4.7, "effective_density_of_valence_states_at_300_K_per_cm3": 2.5e+20, "valence_top_at": "zone-boundary point k = (0.5, 0.5, −0.5)", "distance_to_the_next_valence_band_eV": 0.02}, "ground_state": {"method": "r²SCAN+rVV10", "program": "dft", "energy_above_hull_meV_per_atom": 56, "magnetic_order": "none"}, "notes_on_the_results": {"notes": ["The valence band comes within 0.02 eV of its top at Γ too.", "HSE06 puts a band edge in another valley, so the masses may differ from these."]}, "run_times": {"this_property": ["r²SCAN+rVV10 single point with band energies (4 atoms, 60 k-points, bands at 102 k-points): 14 s on 4 vCPUs (Intel Xeon).", "r²SCAN+rVV10 single point with band energies, 4 runs (4 atoms, 60 k-points): from 8 s (bands at 284 k-points) to 10 s (bands at 320 k-points) on 16 vCPUs (Intel Xeon), summing to 36 s.", "BoltzTraP2, band interpolation and Boltzmann transport (4 atoms, 4 bands, 622 irreducible k-points): 6 s on 4 vCPUs (AMD EPYC).", "Together these used 11 vCPU-minutes."]}}